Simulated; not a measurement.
{"formula": "BaMoO4", "space_group": "P2_1/m", "property": "Seebeck coefficient against doping and temperature", "of": {"carriers": "holes"}, "method": {"name": "Boltzmann equation at a constant relaxation time, on HSE06's bands with spin–orbit coupling, as our own script fitted them to its levels and r²SCAN's", "program": "The DFT code and BoltzTraP2 26.3.1", "known_error": "In our only tests with gaps over 1 eV in r²SCAN, on three oxides and TiCoSb, whose gaps reach 2.2 eV, it fell short of all 14 measured coefficients, typically by a third."}, "notes": ["BoltzTraP2 interpolated the bands from 233 k-points that symmetry leaves distinct, and misses further points near the edges by about 1 meV.", "Each mass is that of one parabolic band with as many holes and the same conductivity or Seebeck coefficient.", "While one sign of carrier conducts, the coefficient depends on how the relaxation time changes with energy, and not on its length. The second set of values has scattering in proportion to the density of states, which in doped crystals missed measurements by more, nearly always falling short, and sometimes had the wrong sign.", "Doping only moves the Fermi level in the static crystal's bands, which is crude at 10²¹ per cm³. Phonon drag and polarons are left out, and whether the crystal can be so doped or so heated isn't calculated.", "The remaining notes are on the crystal's structure and ground state.", "In a wide-gap oxide of Ti, V, Nb, Ta, Mo or W, the gap in r²SCAN is typically 0 to 15% below the measured edge of absorption, by our tests."], "caution": "Some of these results are doubtful; see the notes after them.", "structure": {"cell": {"a": 4.746, "b": 5.871, "c": 7.492, "beta": 98.77}, "sites": [["Ba", "2e", 0.1579, 0.25, 0.3157], ["Mo", "2e", 0.4341, 0.25, 0.789], ["O", "2e", 0.3615, 0.25, 0.012], ["O", "2e", 0.8044, 0.25, 0.7893], ["O", "4f", 0.3055, 0.0088, 0.6559]], "relaxed_in": "r²SCAN", "starting_structure": "a calculated one from the Alexandria database"}, "values": {"net_doping_per_cm3": [1e+18, 1e+19, 1e+20, 1e+21], "seebeck_coefficient_microvolt_per_K": {"300 K": [741, 543, 346, 159], "600 K": [807, 609, 410, 213], "900 K": [837, 638, 440, 241]}, "seebeck_coefficient_with_scattering_by_density_of_states_microvolt_per_K": {"300 K": [702, 504, 308, 140], "600 K": [794, 596, 398, 207], "900 K": [825, 626, 428, 230]}, "seebeck_coefficient_by_axis_microvolt_per_K": {"best conducting": {"300 K": [752, 554, 357, 168], "600 K": [812, 614, 416, 216], "900 K": [836, 638, 439, 239]}, "second": {"300 K": [677, 479, 280, 79], "600 K": [731, 532, 334, 135], "900 K": [781, 583, 385, 324]}, "third": {"300 K": [741, 543, 345, 148], "600 K": [842, 644, 446, 259], "900 K": [914, 716, 518, 192]}}, "conductivity_over_relaxation_time_1e18_per_ohm_m_s": {"300 K": [0.0081, 0.081, 0.8, 7.7], "600 K": [0.0073, 0.073, 0.73, 7.1], "900 K": [0.0066, 0.066, 0.66, 6.4]}, "conductivity_over_relaxation_time_by_axis_1e18_per_ohm_m_s": {"best conducting": {"300 K": [0.02, 0.2, 2.0, 20], "600 K": [0.019, 0.19, 1.9, 19], "900 K": [0.018, 0.18, 1.8, 17]}, "second": {"300 K": [0.0034, 0.034, 0.33, 2.2], "600 K": [0.0017, 0.017, 0.17, 1.3], "900 K": [0.0011, 0.011, 0.11, 1.1]}, "third": {"300 K": [0.0009, 0.009, 0.09, 0.88], "600 K": [0.00087, 0.0087, 0.086, 0.86], "900 K": [0.001, 0.01, 0.1, 0.94]}}, "fermi_level_below_the_valence_band_top_eV": {"300 K": [-0.16, -0.1, -0.04, 0.03], "600 K": [-0.37, -0.25, -0.13, 0.0], "900 K": [-0.6, -0.42, -0.24, -0.05]}, "conductivity_mass_in_electron_masses": {"300 K": [3.5, 3.5, 3.5, 3.7], "600 K": [3.9, 3.9, 3.9, 4.0], "900 K": [4.3, 4.3, 4.3, 4.4]}, "seebeck_mass_in_electron_masses": {"300 K": [6.8, 6.8, 6.8, 6.6], "600 K": [5.7, 5.7, 5.6, 5.4], "900 K": [4.8, 4.8, 4.7, 4.5]}, "highest_power_factor_over_relaxation_time_1e10_W_per_m_K2_s": {"300 K": 19, "600 K": 32, "900 K": 37}, "doping_at_that_power_factor_per_cm3": {"300 K": 1e+21, "600 K": 1e+21, "900 K": 1e+21}, "seebeck_coefficient_at_that_power_factor_microvolt_per_K": {"300 K": 159, "600 K": 213, "900 K": 241}, "gap_of_these_bands_eV": 5.6}, "ground_state": {"method": "r²SCAN", "program": "dft", "energy_above_hull_meV_per_atom": 55, "magnetic_order": "none"}, "notes_on_the_results": {"notes": ["The bands are r²SCAN's, corrected by a fit to HSE06's own levels at 43 k-points. Near the edges the fit misses a point that is left out of it by about 3 meV, on average.", "The bands have a gap of 5.60 eV, against a gap of 4.50 eV in r²SCAN with spin–orbit coupling.", "Within 0.3 eV of their top, the valence bands have maxima at the zone-boundary point k = (0.5, 0, −0.5) (one valley), at the zone-boundary point k = (0.5, 0.5, −0.5) (one valley, 0.02 eV lower) and at the zone-boundary point k = (0.5, 0, −0.5) (one valley, 0.19 eV lower). Here k is in the reciprocal axes of the conventional cell. Valleys with a barrier of under 15 meV between them count as one.", "The values without an axis are for grains of all orientations side by side. In so low a symmetry the axes are the conductivity's principal ones, which are found anew at each doping and temperature. It can conduct under 5% as well along the third as it does at best, so the coefficient there is of little use.", "The highest power factor is sought among the dopings of 10¹⁷ to 10²¹ per cm³ that give the coefficient the carriers' own sign, and leave the Fermi level within 0.5 eV of the gap. At 300, 600 and 900 K it is still rising at one of those limits.", "The remaining notes are on the crystal's structure and ground state.", "The crystal lies 55 meV per atom above another structure of this formula, a measured one (COD 2300459) in space group I4_1/a."]}, "run_times": {"this_property": ["r²SCAN+SOC single point with band energies, 5 runs (12 atoms, 40 k-points): from 9 s (bands at 11 k-points) to 33 s (bands at 91 k-points) on 16 vCPUs, summing to 99 s.", "Gaussian-process model of a hybrid's correction to the bands, 3 runs: 1 to 2 s each on 4 vCPUs (AMD EPYC), summing to 5 s.", "HSE06+SOC single point with band energies, 2 runs (12 atoms, 24 k-points, light settings): 53 s (bands at 14 k-points) and 96 s (bands at 18 k-points) on 16 vCPUs.", "BoltzTraP2, band interpolation and Boltzmann transport (12 atoms, 14 bands, 233 irreducible k-points): 5 s on 4 vCPUs (AMD EPYC).", "BoltzTraP2, band interpolation and search for valleys (12 atoms, 14 bands, 233 irreducible k-points): 2 s on 4 vCPUs (AMD EPYC).", "Together these used 67 vCPU-minutes."]}}